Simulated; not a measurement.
{"series": "Ions by the loss of F from TeOₙF2, in the gas", "what_changes": "the number of O ligands, n", "about": "These values are gathered from the members' own records, and the series may have further members that aren't given here. A pair of members is compared in the methods that have both. The methods disagree on it if two put it in opposite orders, each by more than any stated margin, and it's otherwise too close to tell if one is within that margin. Signs are counted likewise. A percentage is null where the mean size is within the margin. Agreement between methods doesn't show that they're right.", "quantities": [{"quantity": "the threshold at 0 K of dissociative attachment, with the electron on what is lost, in eV", "methods_and_checks": ["A threshold is the least energy that an electron has to bring for the parts at rest, with no barrier or resonance calculated, and a negative one means that the step gives out energy. Single points in PySCF, in a triple-zeta basis with diffuse functions (quadruple zeta for CCSD(T)), on ωB97X-D3(BJ) structures, with a shared spin–orbit shift and, unless the value is vertical, zero-point energy. A member may never have been made. Each ion has the lowest form that any start reached. Other isomers weren't searched for, and may lie lower. Thresholds of attachment aren't checked against measurements."], "members": [{"member": "e⁻ + TeF2 → TeF + F⁻", "ωB97M-V": 0.28, "PBE0-D3(BJ)": 0.32, "r²SCAN-D4": 0.37, "B2GP-PLYP-D3(BJ)": 0.23, "CCSD(T)": 0.36}, {"member": "e⁻ + TeOF2 → TeOF + F⁻", "ωB97M-V": 0.73, "PBE0-D3(BJ)": 0.74, "r²SCAN-D4": 0.81, "B2GP-PLYP-D3(BJ)": 0.72, "CCSD(T)": 0.87}, {"member": "e⁻ + TeO2F2 → TeO2F + F⁻", "note": "ωB97M-V is 0.36 eV from CCSD(T) for this value, so the main value is unsure.", "ωB97M-V": 0.0, "PBE0-D3(BJ)": 0.02, "r²SCAN-D4": 0.11, "B2GP-PLYP-D3(BJ)": 0.09, "CCSD(T)": 0.36}], "agreement": {"margin": 0.05, "all methods": {"on_each_member's_sign": {"agree": 2, "disagree": 0, "too_close_to_tell": 1}, "on_each_pair's_order": {"agree": 2, "disagree": 0, "too_close_to_tell": 1}}, "PBE0-D3(BJ) against ωB97M-V": {"on_each_member's_sign": {"agree": 2, "disagree": 0, "too_close_to_tell": 1}, "on_each_pair's_order": {"agree": 3, "disagree": 0}, "mean_difference": 0.0233, "mean_absolute_difference_as_percent_of_the_mean_size": 6.9, "mean_absolute_difference_in_changes_between_members_as_percent_of_their_mean_size": 4.1}, "r²SCAN-D4 against ωB97M-V": {"on_each_member's_sign": {"agree": 2, "disagree": 0, "too_close_to_tell": 1}, "on_each_pair's_order": {"agree": 3, "disagree": 0}, "mean_difference": 0.0933, "mean_absolute_difference_as_percent_of_the_mean_size": 27.7, "mean_absolute_difference_in_changes_between_members_as_percent_of_their_mean_size": 4.1}, "B2GP-PLYP-D3(BJ) against ωB97M-V": {"on_each_member's_sign": {"agree": 2, "disagree": 0, "too_close_to_tell": 1}, "on_each_pair's_order": {"agree": 3, "disagree": 0}, "mean_difference": 0.01, "mean_absolute_difference_as_percent_of_the_mean_size": 14.9, "mean_absolute_difference_in_changes_between_members_as_percent_of_their_mean_size": 19.2}, "CCSD(T) against ωB97M-V": {"on_each_member's_sign": {"agree": 2, "disagree": 0, "too_close_to_tell": 1}, "on_each_pair's_order": {"agree": 2, "disagree": 0, "too_close_to_tell": 1}, "mean_difference": 0.193, "mean_absolute_difference_as_percent_of_the_mean_size": 57.4, "mean_absolute_difference_in_changes_between_members_as_percent_of_their_mean_size": 38.4}}}, {"quantity": "the threshold at 0 K of dissociative ionisation, in eV", "methods_and_checks": ["A threshold is the least energy that an electron has to bring for the parts at rest, with no barrier or resonance calculated, and a negative one means that the step gives out energy. Single points in PySCF, in a triple-zeta basis with diffuse functions (quadruple zeta for CCSD(T)), on ωB97X-D3(BJ) structures, with a shared spin–orbit shift and, unless the value is vertical, zero-point energy. A member may never have been made. Each ion has the lowest form that any start reached. Other isomers weren't searched for, and may lie lower. The check that follows covers only the members that are marked as within it. On 16 measured thresholds of dissociative ionisation (of halomethanes, three hydrides and three carbonyls), ωB97M-V is off by a mean of 0.25 eV (2.1%), which passes the limit of 3% that was set beforehand, as do its trends."], "members": [{"member": "e⁻ + TeF2 → TeF⁺ + F + 2 e⁻", "ωB97M-V": 12.8, "PBE0-D3(BJ)": 12.7, "r²SCAN-D4": 12.76, "B2GP-PLYP-D3(BJ)": 12.69, "CCSD(T)": 12.82}, {"member": "e⁻ + TeOF2 → TeOF⁺ + F + 2 e⁻", "ωB97M-V": 13.53, "PBE0-D3(BJ)": 13.48, "r²SCAN-D4": 13.56, "B2GP-PLYP-D3(BJ)": 13.34, "CCSD(T)": 13.46}, {"member": "e⁻ + TeO2F2 → TeO2F⁺ (rearranged) + F + 2 e⁻", "note": "TeO2F⁺ has 1 new O–O contact at a bonding distance (1.50 Å). So this value isn't comparable with an intact ion's. ωB97M-V is 0.35 eV from CCSD(T) for this value, so the main value is unsure.", "ωB97M-V": 13.24, "PBE0-D3(BJ)": 13.22, "r²SCAN-D4": 13.39, "B2GP-PLYP-D3(BJ)": 13.4, "CCSD(T)": 13.59}], "agreement": {"margin": 0.05, "all methods": {"on_each_member's_sign": {"agree": 3, "disagree": 0}, "on_each_pair's_order": {"agree": 2, "disagree": 1}}, "PBE0-D3(BJ) against ωB97M-V": {"on_each_member's_sign": {"agree": 3, "disagree": 0}, "on_each_pair's_order": {"agree": 3, "disagree": 0}, "mean_difference": -0.0567, "mean_absolute_difference_as_percent_of_the_mean_size": 0.4, "mean_absolute_difference_in_changes_between_members_as_percent_of_their_mean_size": 11.0}, "r²SCAN-D4 against ωB97M-V": {"on_each_member's_sign": {"agree": 3, "disagree": 0}, "on_each_pair's_order": {"agree": 3, "disagree": 0}, "mean_difference": 0.0467, "mean_absolute_difference_as_percent_of_the_mean_size": 0.6, "mean_absolute_difference_in_changes_between_members_as_percent_of_their_mean_size": 26.0}, "B2GP-PLYP-D3(BJ) against ωB97M-V": {"on_each_member's_sign": {"agree": 3, "disagree": 0}, "on_each_pair's_order": {"agree": 2, "disagree": 1}, "mean_difference": -0.0467, "mean_absolute_difference_as_percent_of_the_mean_size": 1.2, "mean_absolute_difference_in_changes_between_members_as_percent_of_their_mean_size": 47.9}, "CCSD(T) against ωB97M-V": {"on_each_member's_sign": {"agree": 3, "disagree": 0}, "on_each_pair's_order": {"agree": 2, "disagree": 1}, "mean_difference": 0.1, "mean_absolute_difference_as_percent_of_the_mean_size": 1.1, "mean_absolute_difference_in_changes_between_members_as_percent_of_their_mean_size": 57.5}}}, {"quantity": "the threshold at 0 K of dissociative attachment, with the electron on what remains, in eV", "methods_and_checks": ["A threshold is the least energy that an electron has to bring for the parts at rest, with no barrier or resonance calculated, and a negative one means that the step gives out energy. Single points in PySCF, in a triple-zeta basis with diffuse functions (quadruple zeta for CCSD(T)), on ωB97X-D3(BJ) structures, with a shared spin–orbit shift and, unless the value is vertical, zero-point energy. A member may never have been made. Each ion has the lowest form that any start reached. Other isomers weren't searched for, and may lie lower. Thresholds of attachment aren't checked against measurements."], "members": [{"member": "e⁻ + TeF2 → TeF⁻ + F", "ωB97M-V": 1.5, "PBE0-D3(BJ)": 1.45, "r²SCAN-D4": 1.58, "B2GP-PLYP-D3(BJ)": 1.51, "CCSD(T)": 1.57}, {"member": "e⁻ + TeOF2 → TeOF⁻ + F", "ωB97M-V": 2.08, "PBE0-D3(BJ)": 2.07, "r²SCAN-D4": 2.3, "B2GP-PLYP-D3(BJ)": 2.13, "CCSD(T)": 2.23}, {"member": "e⁻ + TeO2F2 → TeO2F⁻ + F", "ωB97M-V": -0.99, "PBE0-D3(BJ)": -0.96, "r²SCAN-D4": -0.79, "B2GP-PLYP-D3(BJ)": -1.0, "CCSD(T)": -0.76}], "agreement": {"margin": 0.05, "all methods": {"on_each_member's_sign": {"agree": 3, "disagree": 0}, "on_each_pair's_order": {"agree": 3, "disagree": 0}}, "PBE0-D3(BJ) against ωB97M-V": {"on_each_member's_sign": {"agree": 3, "disagree": 0}, "on_each_pair's_order": {"agree": 3, "disagree": 0}, "mean_difference": -0.01, "mean_absolute_difference_as_percent_of_the_mean_size": 2.0, "mean_absolute_difference_in_changes_between_members_as_percent_of_their_mean_size": 2.6}, "r²SCAN-D4 against ωB97M-V": {"on_each_member's_sign": {"agree": 3, "disagree": 0}, "on_each_pair's_order": {"agree": 3, "disagree": 0}, "mean_difference": 0.167, "mean_absolute_difference_as_percent_of_the_mean_size": 10.9, "mean_absolute_difference_in_changes_between_members_as_percent_of_their_mean_size": 4.6}, "B2GP-PLYP-D3(BJ) against ωB97M-V": {"on_each_member's_sign": {"agree": 3, "disagree": 0}, "on_each_pair's_order": {"agree": 3, "disagree": 0}, "mean_difference": 0.0167, "mean_absolute_difference_as_percent_of_the_mean_size": 1.5, "mean_absolute_difference_in_changes_between_members_as_percent_of_their_mean_size": 2.0}, "CCSD(T) against ωB97M-V": {"on_each_member's_sign": {"agree": 3, "disagree": 0}, "on_each_pair's_order": {"agree": 3, "disagree": 0}, "mean_difference": 0.15, "mean_absolute_difference_as_percent_of_the_mean_size": 9.8, "mean_absolute_difference_in_changes_between_members_as_percent_of_their_mean_size": 5.2}}}]}